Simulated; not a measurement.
{"formula": "Cs2UO2Br4", "space_group": "P2_1/c", "property": "dielectric response", "method": {"name": "r²SCAN perturbation theory for the field, and r²SCAN+rVV10 finite displacements for the vibrations, at 0 K", "program": "dft", "known_error": "In our tests against measurements, in r²SCAN, electronic permittivities under 5, in transition metals' compounds, were typically 10% off (4 crystals), and static ones under 20 were 4% off (85, mostly measured at room temperature), but no tested crystal had Pa or a heavier actinide."}, "notes": ["The indices and the reflectance, at normal incidence, hold well below the gap and above the vibrations, and the polarisability is by Clausius and Mossotti's relation. A single permittivity is a mean over directions, and the single index and the reflectance follow from the mean electronic permittivity. The principal indices are listed lowest first, and the birefringence is their spread.", "Tensors have x along a and y in the plane of a and b, and a Born tensor is that of the atom at its site's listed position, with a row for each direction of the field. An element's sites are numbered in the structure's order.", "The listed frequencies are harmonic, at Γ and transverse, with each degenerate set given once. Stability away from Γ wasn't calculated.", "The values leave out spin–orbit coupling.", "The remaining notes are on the crystal's structure and ground state.", "Where empty 5f levels set the gap, that in r²SCAN+rVV10 can be far narrower than a hybrid functional's, and we haven't tested it against measurement.", "With spin–orbit coupling a gap in r²SCAN+rVV10 is usually too narrow, so it needn't be nearer the real one than the gap without."], "values": {"static_permittivity": 5.76, "electronic_permittivity": 3.07, "ionic_permittivity": 2.68, "refractive_index": 1.75, "principal_refractive_indices": [1.687, 1.776, 1.794], "birefringence": 0.107, "reflectance_below_the_gap": 0.075, "electronic_polarisability_Å3_per_formula_unit": 28.8, "static_permittivity_tensor": [[5.05, 0, 0.24], [0, 6.19, 0], [0.24, 0, 6.03]], "electronic_permittivity_tensor": [[2.87, 0, 0.09], [0, 3.16, 0], [0.09, 0, 3.19]], "born_charges_e": [{"site": "Cs", "mean": 1.37, "tensor": [[1.41, 0.01, 0], [-0.03, 1.34, -0.1], [0.03, -0.08, 1.37]]}, {"site": "U", "mean": 4.07, "tensor": [[3.98, 0.1, 0], [0.09, 4.23, -0.03], [-0.2, -0.15, 4.01]]}, {"site": "O", "mean": -1.24, "tensor": [[-1.71, -0.75, 0.31], [-0.74, -1.18, 0.17], [0.39, 0.24, -0.82]]}, {"site": "Br1", "mean": -1.08, "tensor": [[-0.67, -0.09, -0.15], [-0.08, -0.69, -0.21], [-0.2, -0.22, -1.88]]}, {"site": "Br2", "mean": -1.09, "tensor": [[-1.02, -0.65, -0.16], [-0.68, -1.57, -0.11], [-0.13, -0.07, -0.68]]}], "infrared_active_frequencies_cm-1": [29, 34, 36, 46, 54, 56, 60, 62, 63, 66, 68, 75, 76, 83, 83, 95, 95, 170, 172, 175, 176, 241, 242, 249, 253, 912, 916], "permittivity_that_each_adds": [0.09, 0.12, 0.09, 0.02, 0.26, 0.25, 0.22, 0.07, 0.11, 0.4, 0.09, 0.03, 0.0, 0.1, 0.07, 0.08, 0.03, 0.13, 0.08, 0.03, 0.17, 0.06, 0.06, 0.07, 0.01, 0.02, 0.03], "other_optical_frequencies_cm-1": [30, 32, 38, 42, 45, 49, 49, 55, 61, 61, 79, 81, 82, 85, 141, 154, 165, 166, 186, 187, 189, 193, 830, 831], "highest_polar_longitudinal_frequency_cm-1": 933}, "structure": {"cell": {"a": 6.372, "b": 9.68, "c": 9.862, "beta": 104.24}, "sites": [["Cs", "4e", 0.3258, 0.1186, 0.6628], ["U", "2a", 0, 0, 0], ["O", "4e", 0.2134, 0.1002, 0.963], ["Br", "4e", 0.1571, 0.0602, 0.2869], ["Br", "4e", 0.2576, 0.7404, 0.5279]], "relaxed_in": "r²SCAN+rVV10", "starting_structure": "a measured one from the Crystallography Open Database"}, "ground_state": {"method": "r²SCAN+rVV10", "program": "dft", "energy_above_hull_meV_per_atom": 0, "magnetic_order": "none"}, "notes_on_the_results": {"notes": ["Of the 2.68 that the ions add to the mean permittivity, 0.40 comes from the vibration at 66 cm⁻¹ (kinetic energy 57% Br and 33% Cs), 0.26 from that at 54 cm⁻¹ (58% Cs, 25% Br and 14% U) and 0.25 from that at 56 cm⁻¹ (54% Cs and 34% Br). The lowest vibration that adds 0.1 or more is at 34 cm⁻¹ (39% Cs, 34% U and 23% Br), and adds 0.12. The polar vibrations' mean frequency, weighted by what each adds and taken over inverse squares, is 64 cm⁻¹. That leaves out those under 34 cm⁻¹, which together add only 0.09.", "The lowest optical vibration's kinetic energy is 35% Br, 31% U and 31% Cs, and the highest one's 88% O and 12% U.", "The structure's symmetry forbids piezoelectricity."]}, "run_times": {"this_property": ["r²SCAN+rVV10 finite-difference Γ-point phonons with their ground state (18 atoms, 36 k-points): 64 min on 16 vCPUs (AMD EPYC).", "r²SCAN DFPT permittivity and Born charges with their ground state (18 atoms, 36 k-points, 4×4×4 k-mesh for the field's response in a reduced basis): 3.5 min on 16 vCPUs (AMD EPYC).", "Together these used 18 vCPU-hours."]}}